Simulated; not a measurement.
{"material": "BaGe on ZnO(10-10)", "family": "contacts to zinc oxide and gallium oxide", "design": {"semiconductor": "ZnO", "face": "(10-10)", "contact": "BaGe"}, "name": "BaGe on ZnO(10-10)", "semiconductor": "ZnO", "semiconductor_face": "(10-10)", "contact": "BaGe", "contact_structure": "relaxed from COD 2311050", "contact_space_group": "Cmcm", "spin": "none, so any magnetic order is left out", "terminating_element": null, "segregated_element": null, "method": "Periodic cells of alternating semiconductor and contact, each with two interfaces and its own orientation of the contact, which takes the strain. The learned potential PET-MAD chose each cell's endings and arrangement. Our DFT code then relaxed all but the semiconductor's middle in r²SCAN (PAW, 480 eV). A barrier joins r²SCAN's Fermi level to the bulk's HSE06 band edges through the electrostatic potential in that middle, with spin–orbit coupling in the valence edge. It and the interface energy are means of the cell's two interfaces. The interface energy is against the bulk semiconductor and the strained contact, whose strain energy is the learned potential's, at the chemical potentials given, which are in the middle of any range that is left free, and against the pure element for any added atoms. That with no reservoir has each cell at the potentials that favour it least, of those that the two crystals allow. A relaxation has settled once its forces are under 0.12 eV/Å and the next step promises under 0.03 eV, or once they are under 0.35 eV/Å and two steps have gained under 0.03 eV.", "check_against_measurements": {"summary": "This method failed its comparison with measurements on such contacts. Against published electron barriers of 28 contacts on ZnO and β-Ga₂O₃, it was 0.57 eV off (root mean square), and 0.28 eV too low on average. The difference between two contacts was 0.75 eV off, which is worse than the 0.25 eV of predicting none, as it makes barriers vary with the metal far more than measured ones do. Compounds and interface energies are unchecked. That comparison came before the search was made to favour stoichiometric faces, and a rerun of most of its cases was still worse than predicting none. The calculated gaps of ZnO and β-Ga₂O₃ are only 2.50 and 4.19 eV, against a measured 3.35 (as quoted in Allen's thesis, University of Canterbury, 2008) and 4.88 (as quoted by Mock et al., Physical Review B 96, 245205, 2017), so hole barriers are probably too low. So these values are this method's, and aren't known to be a real contact's.", "properties": {}}, "notes": ["every interface is clean and at 0 K; the search lets the outer 3 to 4 Å of each crystal mix, which for a reactive metal can take up most or all of the contact, as that may be only 11 Å thick", "the search is short and can miss the lowest arrangement, and the barriers have no image lowering or band bending", "the k-mesh is shifted to leave out the zone's centre, so states at a band's very edge aren't sampled; a negative barrier means that the Fermi level lies in the band, and its size is rough", "VASP supplied the band edges' small steps from the k-mesh to the true extrema, and the spin–orbit shift", "in choosing the cells, any more or less O than a stoichiometric face has was priced at whichever end of the semiconductor's range of chemical potentials favours it least"], "caution": "Some of these results are doubtful; see the notes after them.", "electron_barrier_eV": -0.43, "hole_barrier_eV": 2.93, "hse06_band_gap_eV": 2.5, "interface_energy_J_per_m2": -1.33, "interface_energy_with_no_reservoir_J_per_m2": 0.14, "values_are": "means over the cells", "cells_without_a_result": 0, "barrier_standard_error_eV": 0.58, "barrier_standard_error_is": "from the difference between a cell's two interfaces", "chemical_potentials_against_the_elements_eV": {"Zn": -1.64, "O": -1.64, "Ba": -0.72, "Ge": -0.72}, "cells": [{"contact_face": "(010)", "contact_strains_percent": [2.9, -0.1], "area_angstrom2": 67.7, "formula": "Ba18Ge12O61Zn56", "electron_barrier_eV": -0.43, "hole_barrier_eV": 2.93, "interface_energy_J_per_m2": -1.33, "rough_electron_barriers_at_the_semiconductors_upper_and_lower_faces_from_the_field_in_its_middle_eV": [-1.02, 0.15], "depth_of_the_deepest_atom_whose_bonding_differs_from_the_bulks_angstrom": 3.6, "k_mesh": [6, 2, 1], "largest_force_eV_per_angstrom": 0.053, "relaxation_settled": true, "thickest_mixed_layer_angstrom": 2.4, "contact_atoms": 30, "contact_atoms_over_3.6_angstrom_from_the_semiconductors": 19, "structure_from_the_learned_potential": {"lattice_angstrom": [[0.0, 5.226, 0.0], [-12.955, 0.0, 0.0], [-5.089, 0.33, 36.189]], "species": ["Ba", "Ba", "Ba", "O", "Ba", "Ba", "Ba", "Zn", "O", "O", "O", "Zn", "Zn", "O", "O", "Zn", "O", "O", "Zn", "Zn", "Zn", "Zn", "Zn", "O", "Zn", "O", "O", "Zn", "O", "O", "O", "O", "O", "Zn", "Zn", "Zn", "Zn", "Zn", "O", "Zn", "O", "Zn", "O", "Zn", "O", "Zn", "O", "Zn", "O", "Zn", "O", "Zn", "O", "Zn", "O", "Zn", "O", "Zn", "O", "Zn", "O", "Zn", "O", "Zn", "O", "Zn", "O", "Zn", "O", "Zn", "O", "Zn", "O", "Zn", "O", "Zn", "O", "Zn", "O", "Zn", "O", "Zn", "O", "Zn", "O", "Zn", "O", "Zn", "O", "Zn", "O", "Zn", "O", "Zn", "O", "Zn", "O", "Zn", "O", "Zn", "O", "Zn", "Zn", "Zn", "Zn", "O", "O", "O", "O", "Zn", "O", "O", "Zn", "O", "O", "Zn", "Zn", "Zn", "O", "Ba", "Ba", "Ba", "O", "O", "O", "Ba", "O", "Ba", "Ba", "Ge", "Ge", "Ge", "Ge", "Ge", "Ge", "Ba", "Ba", "Ba", "Ba", "Ba", "Ba", "Ge", "Ge", "Ge", "Ge", "Ge", "Ge"], "cartesian_positions_angstrom": [[-3.695, 4.795, -14.869], [-8.093, 4.864, -14.775], [-12.33, 4.759, -14.596], [-11.701, 4.936, -12.181], [-10.645, 2.029, -12.063], [-6.395, 2.406, -12.05], [-1.434, 0.107, -11.01], [-8.164, 5.068, -10.621], [-1.5, 2.846, -10.33], [-8.185, 3.071, -10.295], [-4.986, 3.106, -10.162], [-11.311, 4.634, -10.118], [-4.974, 4.952, -9.729], [-9.738, 0.599, -9.562], [-6.649, 0.557, -9.369], [-3.163, 2.545, -9.388], [-3.352, 0.556, -9.346], [-12.68, 0.613, -9.322], [-12.737, 2.61, -9.345], [-9.891, 2.633, -9.249], [-6.682, 2.523, -9.105], [-9.73, 5.256, -7.59], [-12.928, 5.22, -7.485], [-3.241, 3.212, -7.514], [-3.204, 5.197, -7.45], [0.0, 3.234, -7.462], [-9.701, 3.264, -7.424], [-6.541, 5.218, -7.392], [-6.494, 3.246, -7.359], [-4.871, 0.604, -6.559], [-8.156, 0.642, -6.551], [-1.6, 0.62, -6.553], [-11.299, 0.634, -6.556], [-1.614, 2.609, -6.553], [-4.815, 2.588, -6.521], [-11.351, 2.614, -6.514], [-8.142, 2.613, -6.455], [-4.856, -0.0, -4.659], [-4.855, 3.246, -4.674], [-1.613, 0.002, -4.665], [-1.624, 3.245, -4.686], [-11.332, 0.011, -4.679], [-11.335, 3.255, -4.664], [-8.109, 0.017, -4.656], [-8.094, 3.269, -4.633], [-6.478, 2.62, -3.74], [-6.478, 0.64, -3.74], [-3.239, 2.62, -3.74], [-3.239, 0.64, -3.74], [0.0, 2.62, -3.74], [0.0, 0.64, -3.74], [-9.716, 2.62, -3.74], [-9.716, 0.64, -3.74], [-3.239, 0.008, -1.87], [-3.239, 3.253, -1.87], [0.0, 0.008, -1.87], [0.0, 3.253, -1.87], [-9.716, 0.008, -1.87], [-9.716, 3.253, -1.87], [-6.478, 0.008, -1.87], [-6.478, 3.253, -1.87], [-4.858, 2.62, -0.935], [-4.858, 0.64, -0.935], [-1.619, 2.62, -0.935], [-1.619, 0.64, -0.935], [-11.336, 2.62, -0.935], [-11.336, 0.64, -0.935], [-8.097, 2.62, -0.935], [-8.097, 0.64, -0.935], [-1.619, 0.008, 0.935], [-1.619, 3.253, 0.935], [-11.336, 0.008, 0.935], [-11.336, 3.253, 0.935], [-8.097, 0.008, 0.935], [-8.097, 3.253, 0.935], [-4.858, 0.008, 0.935], [-4.858, 3.253, 0.935], [-3.239, 2.62, 1.87], [-3.239, 0.64, 1.87], [0.0, 2.62, 1.87], [0.0, 0.64, 1.87], [-9.716, 2.62, 1.87], [-9.716, 0.64, 1.87], [-6.478, 2.62, 1.87], [-6.478, 0.64, 1.87], [0.0, 0.008, 3.74], [0.0, 3.253, 3.74], [-9.716, 0.008, 3.74], [-9.716, 3.253, 3.74], [-6.478, 0.008, 3.74], [-6.478, 3.253, 3.74], [-3.239, 0.008, 3.74], [-3.239, 3.253, 3.74], [-1.655, 2.612, 4.58], [-1.616, 0.645, 4.653], [-11.316, 2.576, 4.604], [-11.342, 0.611, 4.704], [-8.074, 2.62, 4.656], [-8.094, 0.646, 4.642], [-4.866, 2.661, 4.75], [-4.851, 0.663, 4.683], [-1.786, 5.156, 6.431], [-7.946, 5.188, 6.441], [-4.865, 5.245, 6.502], [-11.271, 5.113, 6.534], [-7.981, 3.209, 6.561], [-1.751, 3.198, 6.526], [-4.845, 3.246, 6.688], [-11.355, 3.1, 6.726], [-0.174, 2.28, 6.892], [-0.03, 0.446, 7.339], [-9.637, 0.489, 7.351], [-9.49, 2.417, 7.419], [-3.222, 0.585, 7.571], [-6.462, 0.594, 7.575], [-6.447, 2.587, 7.73], [-3.259, 2.575, 7.732], [-11.62, 2.826, 8.834], [-9.847, 2.843, 9.353], [-1.092, 5.08, 9.514], [-4.808, 4.993, 9.547], [-8.554, 5.078, 9.563], [-6.579, 3.171, 9.588], [-3.072, 3.189, 9.564], [-0.057, 2.674, 9.988], [-2.235, 2.61, 11.901], [-8.806, 1.118, 11.932], [-11.017, 2.469, 11.904], [-6.644, 2.506, 12.02], [-0.204, 5.152, 13.09], [-4.414, 5.177, 13.053], [-8.822, 4.953, 13.155], [-11.0, 5.182, 14.64], [-2.322, 5.181, 14.622], [-6.619, 5.169, 14.643], [-0.182, 2.553, 15.388], [-4.476, 2.553, 15.38], [-8.814, 2.504, 15.384], [-10.971, 5.141, 18.156], [-2.347, 5.145, 18.179], [-6.6, 5.121, 18.186], [-0.17, 2.533, 19.0], [-4.48, 2.506, 19.012], [-8.796, 2.515, 18.995], [-10.966, 2.542, 20.576], [-2.312, 2.54, 20.571], [-6.626, 2.496, 20.607]]}, "structure_relaxed_in_r2scan": {"lattice_angstrom": [[0.0, 5.226, 0.0], [-12.955, 0.0, 0.0], [-5.062, 0.353, 36.185]], "species": ["Ba", "Ba", "Ba", "O", "Ba", "Ba", "Ba", "Zn", "O", "O", "O", "Zn", "Zn", "O", "O", "Zn", "O", "O", "Zn", "Zn", "Zn", "Zn", "Zn", "O", "Zn", "O", "O", "Zn", "O", "O", "O", "O", "O", "Zn", "Zn", "Zn", "Zn", "Zn", "O", "Zn", "O", "Zn", "O", "Zn", "O", "Zn", "O", "Zn", "O", "Zn", "O", "Zn", "O", "Zn", "O", "Zn", "O", "Zn", "O", "Zn", "O", "Zn", "O", "Zn", "O", "Zn", "O", "Zn", "O", "Zn", "O", "Zn", "O", "Zn", "O", "Zn", "O", "Zn", "O", "Zn", "O", "Zn", "O", "Zn", "O", "Zn", "O", "Zn", "O", "Zn", "O", "Zn", "O", "Zn", "O", "Zn", "O", "Zn", "O", "Zn", "O", "Zn", "Zn", "Zn", "Zn", "O", "O", "O", "O", "Zn", "O", "O", "Zn", "O", "O", "Zn", "Zn", "Zn", "O", "Ba", "Ba", "Ba", "O", "O", "O", "Ba", "O", "Ba", "Ba", "Ge", "Ge", "Ge", "Ge", "Ge", "Ge", "Ba", "Ba", "Ba", "Ba", "Ba", "Ba", "Ge", "Ge", "Ge", "Ge", "Ge", "Ge"], "cartesian_positions_angstrom": [[-3.74, 4.784, -14.878], [-8.136, 4.852, -14.824], [-12.368, 4.736, -14.594], [-11.713, 4.966, -12.163], [-10.518, 1.921, -12.082], [-6.412, 2.469, -12.066], [-1.417, 0.115, -11.026], [-8.146, 5.077, -10.653], [-1.49, 2.859, -10.327], [-8.184, 3.08, -10.268], [-4.965, 3.096, -10.174], [-11.311, 4.626, -10.14], [-4.976, 4.954, -9.764], [-9.737, 0.609, -9.566], [-6.635, 0.561, -9.35], [-3.154, 2.54, -9.39], [-3.349, 0.554, -9.353], [-12.675, 0.613, -9.322], [-12.734, 2.608, -9.349], [-9.902, 2.647, -9.245], [-6.68, 2.52, -9.104], [-9.729, 5.262, -7.613], [-12.924, 5.224, -7.492], [-3.239, 3.214, -7.513], [-3.2, 5.197, -7.466], [0.001, 3.239, -7.456], [-9.698, 3.273, -7.415], [-6.542, 5.222, -7.398], [-6.489, 3.248, -7.355], [-4.866, 0.607, -6.561], [-8.158, 0.643, -6.55], [-1.602, 0.621, -6.556], [-11.293, 0.64, -6.556], [-1.612, 2.608, -6.557], [-4.813, 2.59, -6.524], [-11.348, 2.618, -6.517], [-8.138, 2.613, -6.458], [-4.856, 0.001, -4.666], [-4.855, 3.247, -4.674], [-1.614, 0.001, -4.672], [-1.624, 3.245, -4.685], [-11.33, 0.012, -4.686], [-11.335, 3.258, -4.66], [-8.109, 0.017, -4.662], [-8.095, 3.27, -4.632], [-6.478, 2.62, -3.74], [-6.478, 0.64, -3.74], [-3.239, 2.62, -3.74], [-3.239, 0.64, -3.74], [0.0, 2.62, -3.74], [0.0, 0.64, -3.74], [-9.716, 2.62, -3.74], [-9.716, 0.64, -3.74], [-3.239, 0.008, -1.87], [-3.239, 3.253, -1.87], [0.0, 0.008, -1.87], [0.0, 3.253, -1.87], [-9.716, 0.008, -1.87], [-9.716, 3.253, -1.87], [-6.478, 0.008, -1.87], [-6.478, 3.253, -1.87], [-4.858, 2.62, -0.935], [-4.858, 0.64, -0.935], [-1.619, 2.62, -0.935], [-1.619, 0.64, -0.935], [-11.336, 2.62, -0.935], [-11.336, 0.64, -0.935], [-8.097, 2.62, -0.935], [-8.097, 0.64, -0.935], [-1.619, 0.008, 0.935], [-1.619, 3.253, 0.935], [-11.336, 0.008, 0.935], [-11.336, 3.253, 0.935], [-8.097, 0.008, 0.935], [-8.097, 3.253, 0.935], [-4.858, 0.008, 0.935], [-4.858, 3.253, 0.935], [-3.239, 2.62, 1.87], [-3.239, 0.64, 1.87], [0.0, 2.62, 1.87], [0.0, 0.64, 1.87], [-9.716, 2.62, 1.87], [-9.716, 0.64, 1.87], [-6.478, 2.62, 1.87], [-6.478, 0.64, 1.87], [0.0, 0.008, 3.74], [0.0, 3.253, 3.74], [-9.716, 0.008, 3.74], [-9.716, 3.253, 3.74], [-6.478, 0.008, 3.74], [-6.478, 3.253, 3.74], [-3.239, 0.008, 3.74], [-3.239, 3.253, 3.74], [-1.656, 2.612, 4.585], [-1.62, 0.646, 4.652], [-11.313, 2.582, 4.62], [-11.341, 0.614, 4.696], [-8.075, 2.621, 4.667], [-8.089, 0.648, 4.638], [-4.865, 2.661, 4.764], [-4.852, 0.664, 4.687], [-1.779, 5.158, 6.437], [-7.95, 5.193, 6.442], [-4.86, 5.248, 6.51], [-11.272, 5.12, 6.535], [-7.98, 3.212, 6.571], [-1.754, 3.198, 6.527], [-4.842, 3.247, 6.697], [-11.351, 3.104, 6.717], [-0.167, 2.281, 6.884], [-0.029, 0.452, 7.355], [-9.634, 0.49, 7.358], [-9.499, 2.418, 7.424], [-3.222, 0.585, 7.586], [-6.459, 0.59, 7.582], [-6.446, 2.581, 7.736], [-3.252, 2.574, 7.747], [-11.64, 2.816, 8.841], [-9.866, 2.832, 9.366], [-1.091, 5.072, 9.536], [-4.813, 4.998, 9.564], [-8.548, 5.045, 9.554], [-6.575, 3.165, 9.595], [-3.067, 3.205, 9.576], [-0.06, 2.667, 10.03], [-2.242, 2.6, 11.927], [-8.806, 1.041, 11.908], [-11.013, 2.442, 11.914], [-6.69, 2.491, 12.019], [-0.204, 5.159, 13.11], [-4.423, 5.173, 13.065], [-8.828, 4.907, 13.163], [-11.019, 5.23, 14.669], [-2.326, 5.195, 14.614], [-6.59, 5.206, 14.659], [-0.16, 2.569, 15.431], [-4.492, 2.568, 15.407], [-8.8, 2.49, 15.428], [-10.989, 5.145, 18.147], [-2.356, 5.148, 18.169], [-6.611, 5.126, 18.192], [-0.185, 2.541, 19.001], [-4.488, 2.512, 19.028], [-8.813, 2.528, 19.007], [-10.979, 2.543, 20.561], [-2.332, 2.534, 20.552], [-6.648, 2.504, 20.582]]}}], "notes_on_the_results": {"notes": ["at electron barriers under 0.37 eV the Fermi level is inside r²SCAN's own conduction band, whose electrons may hold the barrier up", "in its cell the two crystals have mixed, so the interface isn't abrupt: the barrier there is that of the mixed layer found, and not of the contact's own crystal and face, and the interface energy includes the heat of that reaction, as far as this thin cell and short search let it go", "the search could add or remove atoms at the chemical potentials given, as if from a reservoir, and the interface energy includes what that gained; had the two crystals been their only source, with pure elements left over, the same cells would give 0.14 J/m², or less if those elements reacted in turn"]}, "run_times": ["structure search with the learned potential PET-MAD (147 atoms): 769 s on 16 vCPUs (AMD EPYC).", "r²SCAN relaxation in our DFT code (147 atoms): 236 s on 16 vCPUs (AMD EPYC).", "r²SCAN single point in our DFT code (147 atoms): 506 s on 16 vCPUs (AMD EPYC)."]}